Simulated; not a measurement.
{"formula": "Rh3Ga16", "space_group": "Ccce", "property": "electric field gradients and quadrupole couplings", "method": {"name": "r²SCAN", "program": "dft", "known_error": "In our tests on 74 crystals, 83 quadrupole couplings of various elements lay typically 10% from the measured ones, and within 25% four times in five, though small ones can be far off."}, "notes": ["The gradients are for atoms at rest. Vzz is the tensor's principal value of largest size. A coupling is the size of eQVzz/h, for the isotope's tabulated quadrupole moment Q (Stone, IAEA, INDC(NDS)-0833, 2021). A site's number counts its element's sites in the structure's order."], "caution": "Some of these results are doubtful; see the notes after them.", "values": {"sites": {"Rh1": {"Vzz_1e21_V_per_m2": 0.44, "asymmetry": 0.1}, "Rh2": {"Vzz_1e21_V_per_m2": 1.01, "asymmetry": 0.36}, "Ga1": {"Vzz_1e21_V_per_m2": -12.5, "asymmetry": 0.63, "Vzz_axis": "along b (towards a neighbouring Rh)", "isotope": "69Ga", "quadrupole_coupling_size_MHz": 51.5, "highest_NQR_line_MHz": 27.4}, "Ga2": {"Vzz_1e21_V_per_m2": -15.3, "asymmetry": 0.01, "Vzz_axis": "along b (towards a neighbouring Rh)", "isotope": "69Ga", "quadrupole_coupling_size_MHz": 63.3, "highest_NQR_line_MHz": 31.6}, "Ga3": {"Vzz_1e21_V_per_m2": 1.72, "asymmetry": 0.92, "Vzz_axis": "towards a neighbouring Ga", "isotope": "69Ga", "quadrupole_coupling_size_MHz": 7.11, "highest_NQR_line_MHz": 4.03}, "Ga4": {"Vzz_1e21_V_per_m2": 3.71, "asymmetry": 0.58, "Vzz_axis": "at 82° to its shortest bond (to Rh)", "isotope": "69Ga", "quadrupole_coupling_size_MHz": 15.3, "highest_NQR_line_MHz": 8.09}, "Ga5": {"Vzz_1e21_V_per_m2": 7.97, "asymmetry": 0.43, "Vzz_axis": "at 87° to its shortest bond (to Ga)", "isotope": "69Ga", "quadrupole_coupling_size_MHz": 32.9, "highest_NQR_line_MHz": 17.0}}}, "structure": {"origin_choice": 2, "cell": {"a": 6.482, "b": 30.238, "c": 6.467}, "sites": [["Rh", "4a", 0, 0.25, 0.25], ["Rh", "8f", 0, 0.09, 0.25], ["Ga", "8f", 0, 0.0091, 0.25], ["Ga", "8f", 0, 0.1705, 0.25], ["Ga", "16i", 0.1451, 0.1277, 0.6038], ["Ga", "16i", 0.1496, 0.2169, 0.6005], ["Ga", "16i", 0.1585, 0.0614, 0.9078]], "relaxed_in": "r²SCAN", "starting_structure": "a calculated one from the Materials Project"}, "ground_state": {"method": "r²SCAN", "program": "dft", "energy_above_hull_meV_per_atom": 1, "magnetic_order": "none"}, "notes_on_the_results": {"notes": ["At Ga3, a coarser mesh of k-points changes the gradient by 5%.", "By Löwdin's projections, Ga1's p orbital along the axis of Vzz holds 0.78 electrons, and the two across it 0.58 each on average; Ga2's p orbital along the axis of Vzz holds 0.81 electrons, and the two across it 0.58 each on average; Ga5's p orbital along the axis of Vzz holds 0.55 electrons, and the two across it 0.71 each on average. These counts move charge from anions to cations, so they compare only between sites with like neighbours, and to about 0.03 electron. In our tests such counts followed large changes of a gradient, but not always those of about 10%.", "At Rh1 and Rh2, a coarser mesh of k-points may change the gradient by up to a quarter, or by 0.04 × 10²¹ V/m² where it is small.", "Where the asymmetry is near 1, Vzz's sign and axis say little."]}, "run_times": {"this_property": ["r²SCAN single point with electric field gradients, 2 runs (38 atoms): 33 s (100 k-points) and 78 s (160 k-points) on 16 vCPUs (AMD EPYC).", "r²SCAN single point (38 atoms, 160 k-points): 99 s on 16 vCPUs (AMD EPYC).", "Together these used 56 vCPU-minutes."]}}